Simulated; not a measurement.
{"material": "amorphous GaScO₃ on monolayer WSe₂", "family": "amorphous insulators on monolayer channels", "design": {"channel": "WSe2", "host": "Ga", "guest": "Sc", "share": 0.5, "nitrogen": 0}, "what": "one periodic stack of amorphous GaScO₃ and monolayer WSe₂, with two interfaces", "formula": "Ga27Sc27W12H8O85Se24", "method": "A stack is periodic, with one perfect trigonal prismatic sheet of 12 formula units between the two faces of a film of the insulator. The film was melted and quenched alone by the learned potential PET-MAD, with every mass set to 25 u, and four hydrogens on each face, which extra anions balance (two H₂O in an oxide). Restraints kept it within 21 Å, the anions apart, and each hydrogen on an anion near its face. That potential, with D3's dispersion, laid the sheet on the film and set the stack's height. Then r²SCAN+rVV10 relaxed its atoms for up to about eight steps at Γ, and r²SCAN at one other k-point lined up the sheet and the film's middle by the potentials at their atoms. The insulator's edges are medians over 6 cells of the glass alone, which PET-MAD quenched and r²SCAN relaxed. They are from PBE0 with 1/ε∞ of exact exchange, in one snapshot of PET-MAD's zero-point and 300 K vibrations. The sheet is cut from the 2H crystal, as r²SCAN+rVV10 relaxes that. Its edges are the free sheet's in HSE06, each moved as spin–orbit coupling moves r²SCAN's. The code is our DFT code, but for the crystal, the spin–orbit shifts and the glass's ε∞, which are VASP's.", "check_against_measurements": {"summary": "This method failed its check, against 20 barriers for holes by photoemission on MoS₂ and WS₂ of one or more layers. A change of insulator was 1.31 eV off (root mean square), where 0.5 was allowed and predicting no change gives 1.28. The values were 1.0 eV off, and the worst, one each of TiO₂ and ZnO, 2.5 eV. Three changes of channel on silica were 0.95 eV off, against 0.57. Six conduction edges by internal photoemission were from 0.4 eV too low to 1.4 eV too high. These figures are from before hydrogen was tethered to the anions in the melt. The channel's gap, which the barrier for electrons subtracts, is unchecked, as are the density, the permittivity and the bonds.", "properties": {}}, "caveats": ["The barriers rest on the dipoles of the film's faces, which the potential and the assumed amount of hydrogen set, and the standard errors leave that out. The potential feels no long-range field, and nothing keeps a film unpolarised. So a stack's barriers are for the film's middle, between faces whose own can differ by 2 eV. An insulator that is grown on a sheet may meet it quite differently, and its screening of the sheet's gap isn't included.", "A stack has a gap if r²SCAN gives it over 0.3 eV at its one k-point. The others are averaged in, and the mean is unsound if they are the majority.", "By our own rule, a cell is partly crystallised if its cations' strongest Bragg peak is over half a perfect crystal's. Glassy ones have 0.15 to 0.4 of it, and some lie between.", "The hybrid's gaps of these glasses can miss those of real films by about 2 eV either way. Silica's is 9.9 eV against a measured 8.9 (Afanas'ev and Stesmans, 2000).", "The quick quench leaves defects in some films, such as molecules of water, or silicon with under four anions."], "this_stack": {"electron_barrier_ev": 1.009, "hole_barrier_ev": 2.656, "r2scan_gap_at_one_k_point_ev": 2.209}, "mean_of_all_stacks": {"electron_barrier_ev": 1.047, "hole_barrier_ev": 2.621, "percent_with_a_gap": 100.0}, "partly_crystallised": false, "strongest_bragg_peak_of_the_cations": 0.284, "closest_pair_across_without_hydrogen": {"atoms": "Se–O", "angstrom": 2.92}, "hydrogens_on_no_anion": 0, "oxygens_with_two_or_more_hydrogens": 1, "quench_ps": 14.4, "structure_from_learned_potential": {"lattice_angstrom": [[11.424, 0.0, 0.0], [-5.712, 9.894, 0.0], [0.0, 0.0, 23.537]], "sites_fractional": [["W", 0.1437, 0.6273, 0.0614], ["Se", 0.809, 0.2923, 0.9927], ["Se", 0.8115, 0.2955, 0.1334], ["W", 0.3109, 0.9602, 0.0622], ["Se", 0.9754, 0.6261, 0.9906], ["Se", 0.9772, 0.6279, 0.1318], ["W", 0.1427, 0.1262, 0.0614], ["Se", 0.8085, 0.7944, 0.9918], ["Se", 0.8112, 0.7927, 0.1336], ["W", 0.3105, 0.4598, 0.0619], ["Se", 0.975, 0.1257, 0.992], ["Se", 0.9788, 0.1284, 0.1334], ["W", 0.4753, 0.7929, 0.064], ["Se", 0.1435, 0.4593, 0.9912], ["Se", 0.1447, 0.4613, 0.1319], ["W", 0.4769, 0.2931, 0.0627], ["Se", 0.144, 0.9601, 0.991], ["Se", 0.1428, 0.9589, 0.1316], ["W", 0.644, 0.627, 0.0629], ["Se", 0.3108, 0.293, 0.9912], ["Se", 0.3081, 0.2918, 0.1317], ["W", 0.8113, 0.9603, 0.064], ["Se", 0.4777, 0.6276, 0.9925], ["Se", 0.4763, 0.6258, 0.133], ["W", 0.6428, 0.1281, 0.0644], ["Se", 0.3121, 0.7944, 0.9916], ["Se", 0.3078, 0.7927, 0.1333], ["W", 0.8099, 0.4607, 0.0622], ["Se", 0.4783, 0.1274, 0.9921], ["Se", 0.475, 0.1266, 0.1339], ["W", 0.9757, 0.7932, 0.0612], ["Se", 0.6428, 0.4602, 0.9919], ["Se", 0.6443, 0.4601, 0.1332], ["W", 0.9772, 0.2935, 0.0625], ["Se", 0.6438, 0.9612, 0.9962], ["Se", 0.6432, 0.9602, 0.1348], ["O", 0.4398, 0.4013, 0.8348], ["Ga", 0.257, 0.9264, 0.35], ["Ga", 0.2767, 0.4827, 0.7229], ["O", 0.2513, 0.3081, 0.7335], ["O", 0.1806, 0.4666, 0.4299], ["O", 0.224, 0.9593, 0.4307], ["O", 0.2967, 0.4876, 0.6438], ["Sc", 0.4612, 0.4975, 0.3947], ["Ga", 0.041, 0.5378, 0.4278], ["Ga", 0.8298, 0.6931, 0.5818], ["Sc", 0.5752, 0.2244, 0.3471], ["O", 0.3575, 0.1241, 0.3492], ["Sc", 0.671, 0.1379, 0.579], ["O", 0.6288, 0.9365, 0.546], ["O", 0.1483, 0.3533, 0.5544], ["O", 0.8733, 0.974, 0.3339], ["Sc", 0.503, 0.7143, 0.8056], ["Sc", 0.7494, 0.904, 0.6052], ["Sc", 0.8169, 0.5468, 0.7107], ["O", 0.1075, 0.1494, 0.477], ["O", 0.4267, 0.0027, 0.6946], ["O", 0.6902, 0.7179, 0.5581], ["O", 0.4787, 0.1265, 0.5738], ["O", 0.7118, 0.1601, 0.4967], ["Sc", 0.0474, 0.7933, 0.4608], ["Ga", 0.599, 0.3565, 0.4747], ["O", 0.7105, 0.3566, 0.4129], ["O", 0.505, 0.7819, 0.6368], ["Ga", 0.0464, 0.0098, 0.314], ["Sc", 0.3039, 0.2948, 0.6444], ["O", 0.1254, 0.1549, 0.3669], ["Sc", 0.0513, 0.923, 0.803], ["O", 0.4455, 0.8945, 0.4706], ["O", 0.7462, 0.2543, 0.3011], ["O", 0.511, 0.6893, 0.4152], ["O", 0.9933, 0.4687, 0.234], ["Sc", 0.314, 0.0255, 0.6289], ["Ga", 0.8843, 0.4309, 0.2958], ["O", 0.3203, 0.801, 0.3634], ["Sc", 0.7788, 0.1064, 0.3275], ["Ga", 0.0632, 0.1519, 0.743], ["O", 0.5851, 0.625, 0.3088], ["O", 0.4551, 0.6017, 0.7332], ["O", 0.3425, 0.3575, 0.4495], ["O", 0.3328, 0.8666, 0.5767], ["O", 0.7449, 0.0753, 0.8781], ["O", 0.7784, 0.7347, 0.3936], ["Ga", 0.4148, 0.5555, 0.2737], ["O", 0.3585, 0.6714, 0.2579], ["Ga", 0.3237, 0.2448, 0.8011], ["O", 0.9588, 0.2492, 0.7793], ["O", 0.908, 0.0643, 0.564], ["O", 0.4945, 0.4348, 0.6142], ["O", 0.3965, 0.824, 0.7752], ["O", 0.3167, 0.6448, 0.8549], ["O", 0.9159, 0.2028, 0.4024], ["O", 0.97, 0.7981, 0.8662], ["Sc", 0.0536, 0.0138, 0.5457], ["Ga", 0.2279, 0.5321, 0.5804], ["Ga", 0.4256, 0.8289, 0.2977], ["O", 0.6117, 0.9172, 0.3065], ["O", 0.6466, 0.1038, 0.3905], ["Ga", 0.8064, 0.2684, 0.4365], ["O", 0.6326, 0.4277, 0.7419], ["O", 0.4076, 0.139, 0.7883], ["O", 0.9548, 0.6724, 0.5371], ["O", 0.892, 0.4273, 0.7255], ["O", 0.7114, 0.7592, 0.6751], ["Ga", 0.7659, 0.8034, 0.7499], ["O", 0.6479, 0.8823, 0.7651], ["O", 0.0084, 0.4592, 0.3541], ["O", 0.0359, 0.5669, 0.8353], ["Sc", 0.5522, 0.9244, 0.7021], ["O", 0.3604, 0.9425, 0.2734], ["Sc", 0.9394, 0.036, 0.4234], ["Ga", 0.3449, 0.9604, 0.7656], ["O", 0.1711, 0.5408, 0.7543], ["O", 0.4467, 0.1904, 0.4651], ["Sc", 0.3601, 0.9996, 0.5013], ["O", 0.3034, 0.4179, 0.3278], ["O", 0.6237, 0.5256, 0.4537], ["O", 0.0979, 0.5771, 0.5904], ["O", 0.6708, 0.2676, 0.6523], ["O", 0.1446, 0.8315, 0.6491], ["O", 0.9306, 0.8702, 0.6112], ["O", 0.7526, 0.4859, 0.8507], ["O", 0.1189, 0.0245, 0.7162], ["Ga", 0.616, 0.4947, 0.8135], ["O", 0.0112, 0.2188, 0.6742], ["Sc", 0.5586, 0.2233, 0.7257], ["Sc", 0.5267, 0.6169, 0.6499], ["O", 0.166, 0.9173, 0.5354], ["O", 0.9105, 0.7523, 0.7373], ["Ga", 0.4542, 0.8095, 0.5639], ["O", 0.9285, 0.8828, 0.4795], ["Ga", 0.9986, 0.4269, 0.7829], ["Ga", 0.9949, 0.229, 0.5959], ["Sc", 0.2761, 0.1614, 0.4224], ["Ga", 0.6052, 0.4549, 0.2745], ["O", 0.7141, 0.0443, 0.6491], ["O", 0.6789, 0.1342, 0.7487], ["Sc", 0.3481, 0.2584, 0.2904], ["Sc", 0.3368, 0.7053, 0.4385], ["O", 0.0847, 0.8775, 0.3275], ["O", 0.731, 0.9241, 0.4334], ["O", 0.1797, 0.8389, 0.7933], ["Sc", 0.7007, 0.7395, 0.4692], ["Sc", 0.7845, 0.072, 0.7984], ["O", 0.1625, 0.113, 0.2533], ["Ga", 0.5609, 0.3146, 0.6071], ["O", 0.9316, 0.4134, 0.4824], ["Sc", 0.8938, 0.4679, 0.5597], ["O", 0.9445, 0.6291, 0.4124], ["O", 0.5337, 0.3913, 0.3528], ["Sc", 0.0991, 0.3375, 0.354], ["O", 0.7836, 0.5215, 0.2971], ["Sc", 0.6768, 0.8035, 0.3497], ["O", 0.8763, 0.2951, 0.599], ["O", 0.8176, 0.5601, 0.629], ["O", 0.4488, 0.4329, 0.2362], ["O", 0.9018, 0.9819, 0.7741], ["Ga", 0.2172, 0.6939, 0.8038], ["Ga", 0.1385, 0.7557, 0.5774], ["O", 0.4169, 0.2158, 0.6691], ["Ga", 0.9166, 0.625, 0.8609], ["Ga", 0.6282, 0.9963, 0.4583], ["Sc", 0.8316, 0.2419, 0.6876], ["O", 0.1671, 0.6949, 0.4669], ["Ga", 0.1862, 0.3401, 0.4788], ["O", 0.2085, 0.1306, 0.5995], ["O", 0.147, 0.1289, 0.8176], ["O", 0.3616, 0.6409, 0.5301], ["Ga", 0.0185, 0.8685, 0.677], ["Sc", 0.7636, 0.5581, 0.3831], ["O", 0.6832, 0.3769, 0.5439], ["O", 0.519, 0.2606, 0.2653], ["O", 0.9765, 0.2325, 0.2866], ["O", 0.5657, 0.8265, 0.8838], ["O", 0.6641, 0.6766, 0.8065], ["H", 0.9828, 0.2884, 0.2544], ["H", 0.1622, 0.0554, 0.2229], ["H", 0.418, 0.0298, 0.256], ["H", 0.0836, 0.5398, 0.2434], ["H", 0.6337, 0.9263, 0.887], ["H", 0.7575, 0.146, 0.9038], ["H", 0.2617, 0.5624, 0.8756], ["H", 0.484, 0.8099, 0.9029]]}, "structure_after_r2scan": {"lattice_angstrom": [[11.424, 0.0, 0.0], [-5.712, 9.894, 0.0], [0.0, 0.0, 23.537]], "sites_fractional": [["W", 0.1362, 0.6198, 0.0603], ["Se", 0.8019, 0.285, 0.9915], ["Se", 0.8044, 0.2883, 0.1335], ["W", 0.3035, 0.9525, 0.0613], ["Se", 0.9677, 0.6187, 0.9889], ["Se", 0.9702, 0.621, 0.1311], ["W", 0.1357, 0.1197, 0.0609], ["Se", 0.8011, 0.7874, 0.9902], ["Se", 0.8041, 0.7851, 0.1332], ["W", 0.3039, 0.4518, 0.0611], ["Se", 0.9678, 0.1182, 0.9907], ["Se", 0.9711, 0.1206, 0.1334], ["W", 0.4679, 0.7848, 0.0629], ["Se", 0.1362, 0.4512, 0.9902], ["Se", 0.1383, 0.4538, 0.1313], ["W", 0.4686, 0.2853, 0.062], ["Se", 0.1369, 0.9534, 0.9899], ["Se", 0.135, 0.9512, 0.131], ["W", 0.6368, 0.6201, 0.0619], ["Se", 0.3033, 0.2852, 0.9898], ["Se", 0.3013, 0.2845, 0.1321], ["W", 0.8041, 0.9528, 0.0633], ["Se", 0.4703, 0.6197, 0.991], ["Se", 0.4693, 0.6185, 0.1326], ["W", 0.636, 0.1212, 0.0638], ["Se", 0.3046, 0.7871, 0.9902], ["Se", 0.3004, 0.7848, 0.1328], ["W", 0.8032, 0.453, 0.0612], ["Se", 0.471, 0.1199, 0.9911], ["Se", 0.4671, 0.1186, 0.1336], ["W", 0.9679, 0.7857, 0.06], ["Se", 0.6349, 0.4525, 0.9908], ["Se", 0.6374, 0.4528, 0.1324], ["W", 0.9693, 0.2855, 0.0619], ["Se", 0.6369, 0.9546, 0.9955], ["Se", 0.6355, 0.9522, 0.1345], ["O", 0.4434, 0.4029, 0.8346], ["Ga", 0.2595, 0.9283, 0.3501], ["Ga", 0.2783, 0.4846, 0.723], ["O", 0.253, 0.3102, 0.7342], ["O", 0.1836, 0.4692, 0.4294], ["O", 0.2286, 0.9617, 0.4314], ["O", 0.2986, 0.488, 0.6438], ["Sc", 0.4648, 0.5009, 0.3932], ["Ga", 0.043, 0.5403, 0.4275], ["Ga", 0.8336, 0.6952, 0.5833], ["Sc", 0.5756, 0.2234, 0.3486], ["O", 0.3576, 0.1261, 0.3493], ["Sc", 0.6731, 0.1391, 0.5793], ["O", 0.6316, 0.9379, 0.5464], ["O", 0.149, 0.3568, 0.5538], ["O", 0.8748, 0.9774, 0.3351], ["Sc", 0.5046, 0.715, 0.8062], ["Sc", 0.752, 0.9061, 0.6054], ["Sc", 0.8197, 0.5496, 0.7122], ["O", 0.11, 0.1529, 0.4778], ["O", 0.4295, 0.0046, 0.6951], ["O", 0.695, 0.7205, 0.5585], ["O", 0.4821, 0.1292, 0.5736], ["O", 0.7145, 0.1623, 0.4971], ["Sc", 0.0491, 0.796, 0.4601], ["Ga", 0.6027, 0.3601, 0.4746], ["O", 0.713, 0.359, 0.413], ["O", 0.5069, 0.7834, 0.6368], ["Ga", 0.0466, 0.0107, 0.3149], ["Sc", 0.3063, 0.2959, 0.6454], ["O", 0.1252, 0.1561, 0.3678], ["Sc", 0.0548, 0.9265, 0.8044], ["O", 0.4483, 0.8959, 0.4717], ["O", 0.7477, 0.2576, 0.3027], ["O", 0.5135, 0.6911, 0.4176], ["O", 0.9924, 0.4645, 0.233], ["Sc", 0.3181, 0.0284, 0.6291], ["Ga", 0.887, 0.4331, 0.2955], ["O", 0.3234, 0.803, 0.3639], ["Sc", 0.7804, 0.1088, 0.3269], ["Ga", 0.0649, 0.1545, 0.744], ["O", 0.5813, 0.6271, 0.3135], ["O", 0.4564, 0.6039, 0.7333], ["O", 0.3446, 0.3597, 0.4482], ["O", 0.3356, 0.8695, 0.577], ["O", 0.7336, 0.079, 0.8773], ["O", 0.7811, 0.7383, 0.3943], ["Ga", 0.4191, 0.5566, 0.2731], ["O", 0.3622, 0.6727, 0.258], ["Ga", 0.3258, 0.2461, 0.8018], ["O", 0.9621, 0.2501, 0.7803], ["O", 0.9106, 0.0666, 0.5645], ["O", 0.4978, 0.4371, 0.6149], ["O", 0.398, 0.8246, 0.7751], ["O", 0.3163, 0.6399, 0.8529], ["O", 0.9168, 0.205, 0.4027], ["O", 0.9734, 0.8, 0.8668], ["Sc", 0.0563, 0.0157, 0.5462], ["Ga", 0.2302, 0.5346, 0.5809], ["Ga", 0.4269, 0.8298, 0.2975], ["O", 0.6127, 0.9198, 0.307], ["O", 0.6471, 0.1043, 0.3909], ["Ga", 0.8091, 0.2715, 0.437], ["O", 0.6335, 0.4299, 0.7412], ["O", 0.4093, 0.1398, 0.7883], ["O", 0.9577, 0.6757, 0.5378], ["O", 0.8912, 0.4264, 0.7269], ["O", 0.713, 0.7623, 0.6759], ["Ga", 0.7692, 0.8066, 0.7506], ["O", 0.6496, 0.8839, 0.7659], ["O", 0.0101, 0.4608, 0.3541], ["O", 0.039, 0.5683, 0.8354], ["Sc", 0.5544, 0.9252, 0.7023], ["O", 0.361, 0.9436, 0.2742], ["Sc", 0.9412, 0.0391, 0.424], ["Ga", 0.3473, 0.9611, 0.7662], ["O", 0.1705, 0.5426, 0.7523], ["O", 0.4508, 0.1939, 0.4642], ["Sc", 0.363, 0.0023, 0.5012], ["O", 0.3046, 0.4157, 0.3262], ["O", 0.6258, 0.5278, 0.4529], ["O", 0.101, 0.5808, 0.5906], ["O", 0.6728, 0.2689, 0.6524], ["O", 0.1476, 0.8358, 0.6493], ["O", 0.9337, 0.8731, 0.612], ["O", 0.7585, 0.49, 0.8479], ["O", 0.1219, 0.029, 0.7168], ["Ga", 0.6188, 0.4972, 0.813], ["O", 0.0117, 0.2201, 0.6744], ["Sc", 0.5614, 0.225, 0.7262], ["Sc", 0.5289, 0.6186, 0.6504], ["O", 0.1688, 0.9194, 0.5352], ["O", 0.9136, 0.7557, 0.7379], ["Ga", 0.4564, 0.8119, 0.5639], ["O", 0.9323, 0.8865, 0.4795], ["Ga", 0.0005, 0.4276, 0.7834], ["Ga", 0.9978, 0.2319, 0.5958], ["Sc", 0.2775, 0.1631, 0.4229], ["Ga", 0.6088, 0.4464, 0.2725], ["O", 0.7154, 0.0456, 0.649], ["O", 0.6816, 0.1349, 0.7482], ["Sc", 0.3502, 0.2588, 0.2895], ["Sc", 0.3391, 0.7071, 0.4389], ["O", 0.0852, 0.8797, 0.3315], ["O", 0.7328, 0.9261, 0.4342], ["O", 0.1812, 0.8399, 0.793], ["Sc", 0.7011, 0.74, 0.4698], ["Sc", 0.7849, 0.0742, 0.7995], ["O", 0.1631, 0.1114, 0.2544], ["Ga", 0.566, 0.3189, 0.607], ["O", 0.9348, 0.4165, 0.4826], ["Sc", 0.8979, 0.471, 0.5596], ["O", 0.9437, 0.6291, 0.4135], ["O", 0.5381, 0.3925, 0.3514], ["Sc", 0.1013, 0.3387, 0.3538], ["O", 0.7864, 0.5235, 0.2956], ["Sc", 0.6775, 0.8068, 0.3511], ["O", 0.8785, 0.297, 0.599], ["O", 0.8209, 0.562, 0.6303], ["O", 0.4583, 0.4368, 0.2361], ["O", 0.9039, 0.9847, 0.7746], ["Ga", 0.2186, 0.694, 0.8032], ["Ga", 0.1413, 0.7594, 0.5777], ["O", 0.4203, 0.2179, 0.6693], ["Ga", 0.9215, 0.6276, 0.8611], ["Ga", 0.6303, 0.9987, 0.4584], ["Sc", 0.8337, 0.2435, 0.6875], ["O", 0.1689, 0.697, 0.4667], ["Ga", 0.1899, 0.3439, 0.4787], ["O", 0.2119, 0.1328, 0.5998], ["O", 0.1497, 0.1313, 0.8187], ["O", 0.3636, 0.643, 0.5306], ["Ga", 0.0222, 0.8727, 0.678], ["Sc", 0.7648, 0.5615, 0.3818], ["O", 0.6872, 0.3812, 0.5439], ["O", 0.5183, 0.2544, 0.2652], ["O", 0.9783, 0.2345, 0.2868], ["O", 0.5603, 0.8299, 0.8834], ["O", 0.6663, 0.679, 0.8065], ["H", 0.9852, 0.2917, 0.2548], ["H", 0.1599, 0.0538, 0.2234], ["H", 0.4181, 0.0317, 0.2572], ["H", 0.0825, 0.5388, 0.2405], ["H", 0.6256, 0.9304, 0.8868], ["H", 0.7381, 0.1479, 0.9022], ["H", 0.2639, 0.5605, 0.8758], ["H", 0.4775, 0.8093, 0.9027]]}, "definitions": "The barrier for holes is the channel's valence edge less the insulator's, and that for electrons is the insulator's conduction edge less the channel's. By our own rule, the glass's valence edge passes over one filled level for every 20 anions, which in oxides usually puts it 0.2 to 0.7 eV under the highest, and with nitrogen can put it further. Its conduction edge passes over up to as many empty levels that are spread over fewer than ten atoms.", "run_times": ["r²SCAN and HSE06 on the channel in our DFT code, 2 runs (3 to 12 atoms): 24 to 45 s each on 16 vCPUs (AMD EPYC, Intel Xeon).", "melt, quench and vibrations of the glass with PET-MAD, 6 runs (115 atoms): 1,742 to 2,979 s each on 4 vCPUs (AMD EPYC, Intel Xeon).", "r²SCAN relaxation of the glass in our DFT code, 6 runs (115 atoms): 110 to 466 s each on 16 vCPUs (AMD EPYC, Intel Xeon).", "levels of the glass in our DFT code, once with HSE06 and twice with dielectric-dependent PBE0, 6 runs (115 atoms): 327 to 579 s each on 16 vCPUs (AMD EPYC).", "melt and quench of the film with PET-MAD, 16 runs (147 atoms): 1,223 to 2,974 s each on 4 vCPUs (AMD EPYC, Intel Xeon).", "relaxation of the sheet on the film with PET-MAD and D3, 16 runs (183 atoms): 375 to 988 s each on 4 vCPUs (AMD EPYC, Intel Xeon).", "r²SCAN+rVV10 relaxation of the stack in our DFT code, 16 runs (183 atoms): 73 to 356 s each on 16 vCPUs (AMD EPYC, Intel Xeon)."]}